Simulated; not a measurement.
{"formula": "Ca2PdNbO6", "space_group": "P2_1/m", "property": "Bader charges", "method": {"name": "r²SCAN, with Bader's analysis of the density", "program": "our DFT code", "known_error": "In our tests on over 100 crystals, our DFT code's and VASP's mean charges of an element differed by 0.01 e in the median, and by about 0.3 e at most, in perchlorates, where our DFT code's match a calculation with all the electrons."}, "notes": ["Sites are numbered by element in the order of the structure's list, and are given only where an element's atoms differ by 0.05 e or more.", "A Bader charge is not an oxidation state: in a salt it's usually smaller, and in an alloy it also counts how the atoms share the space.", "Our own script averages the atoms' charges, and gives any maximum of the density on a bond between two like atoms of a non-metal or metalloid to those atoms.", "The remaining notes are on the crystal's structure and ground state.", "r²SCAN can choose the wrong magnetic order, or give one to a crystal that really has none."], "caution": "The crystal's structure or ground state is in some doubt; see the notes after the results.", "values": {"mean_charges_e": {"Ca": 1.61, "Pd": 1.27, "Nb": 2.82, "O": -1.22}, "charges_of_unlike_sites_e": {"O1": -1.32, "O2": -1.07, "O3": -1.24, "O4": -1.21}, "mean_basin_volumes_Å3": {"Ca": 11.4, "Pd": 12.6, "Nb": 8.8, "O": 12.8}}, "structure": {"cell": {"a": 5.492, "b": 7.67, "c": 5.752, "beta": 93.1}, "sites": [["Ca", "2e", 0.0049, 0.25, 0.4283], ["Ca", "2e", 0.4727, 0.25, 0.9445], ["Pd", "2a", 0, 0, 0], ["Nb", "2d", 0.5, 0, 0.5], ["O", "2e", 0.6001, 0.25, 0.5348], ["O", "2e", 0.883, 0.25, 0.0388], ["O", "4f", 0.2155, 0.0501, 0.6794], ["O", "4f", 0.3079, 0.0526, 0.2059]], "relaxed_in": "r²SCAN", "starting_structure": "a calculated one from the Open Quantum Materials Database"}, "ground_state": {"method": "r²SCAN", "program": "our DFT code", "energy_above_hull_meV_per_atom": 63, "magnetic_order": "antiferromagnetic"}, "notes_on_the_results": {"notes": ["The remaining notes are on the crystal's structure and ground state.", "Without a U, the gap in r²SCAN of a compound with moments on an open d shell can be several times too narrow."]}, "run_times": {"this_property": ["Our DFT code, r²SCAN single point with Bader charges (40 atoms, 210 k-points, spin-polarised): 1.9 min on 16 vCPUs (AMD EPYC)."]}}